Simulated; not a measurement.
{"formula": "KNiF3", "space_group": "Pm-3m", "property": "the elastic constants, and the bulk, shear and Young's moduli, in a hybrid", "method": {"name": "small strains in a hybrid, starting from the crystal as relaxed in B3LYP", "program": "dft", "run_in": "B3LYP", "as_run": ["The DFT code strained the relaxed crystal in B3LYP. Its stresses aren't corrected for its coarse k-mesh, since we make no such correction for a magnetic insulator."], "in_general": "The crystal is strained slightly along each independent direction, in the hybrid that relaxed it and its own magnetic order. Each cell's atoms are relaxed on a coarse k-mesh, and r²SCAN's change of stress on a fine one corrects for that, except in a magnetic or correlated insulator, or where a strain nearly closes r²SCAN's gap. The moduli are Hill's means at 0 K. The DFT code relaxes the crystal and each strained cell's atoms, and gives the stresses. Our own scripts combine them and fit the constants."}, "notes": ["The DFT code strained the relaxed crystal in B3LYP. Its stresses aren't corrected for its coarse k-mesh, since we make no such correction for a magnetic insulator."], "values": {"bulk_modulus_in_GPa": 79, "shear_modulus_in_GPa": 42, "Young's_modulus_in_GPa": 106}, "structure": {"cell": {"a": 4.057}, "sites": [["K", "1a", 0, 0, 0], ["Ni", "1b", 0.5, 0.5, 0.5], ["F", "3c", 0, 0.5, 0.5]], "relaxed_in": "B3LYP", "starting_structure": "a measured one from the Crystallography Open Database"}, "notes_on_the_results": {"notes": ["Elastic constants in GPa (atoms relaxed under strains of about 1%): C₁₁ = 145, C₁₂ = 46.3, C₄₄ = 36.9.", "A polycrystal, by Hill's mean: bulk modulus 79.3 GPa, shear modulus 41.5 GPa, Young's modulus 106 GPa, Poisson's ratio 0.28."]}, "run_times": {"this_calculation": ["B3LYP relaxation in a fixed cell for the elastic constants, 3 runs (10 atoms, 3×3×3 k-mesh, spin-polarised, 1 step): 6 to 9 s each on 16 vCPUs (AMD EPYC), summing to 22 s."]}}